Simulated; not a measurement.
{"formula": "KMoO(PO4)Cl", "space_group": "P4/nmm", "property": "magnetic ordering temperature, exchange couplings and magnons", "method": {"name": "r²SCAN+U (U = 2.7 eV on Mo) fit to collinear orders' energies, with a classical Monte Carlo", "program": "The DFT code and UppASD 6.0.2", "known_error": "On oxides and fluorides with a U it was mostly too low, and came within a quarter of the measured ordering temperature for 7 of 9 in our first test but only 1 of 11 in a second, where it gave 0.1 to 2 times the measured one, and it was far too high for a ferromagnetic iodide."}, "notes": ["The couplings are from the energies of collinear orders, with the relaxed crystal held. 14 runs were made, in cells of up to 36 atoms. The k-meshes have 16 to 36 points.", "The Curie–Weiss temperature is much rougher than an ordering temperature, and can have the wrong sign where couplings compete.", "A coupling's neighbours are the number of such pairs that an atom of its first site has, on average.", "With the same couplings, quantum spins S would have mean-field and Curie–Weiss temperatures (S + 1)/S times as large as these classical ones.", "With a U the couplings and magnons may still be too strong. Classical spins order too low, which can hide that in the temperature.", "The remaining notes are on the crystal's structure and ground state.", "The gap in r²SCAN+U may be too narrow, but a U on Mo or W can also open a gap in a crystal that is really a metal.", "r²SCAN+U can choose the wrong magnetic order, or give one to a crystal that really has none.", "A U can give moments to a compound with one d electron that really has none, as it does the metal SrVO₃, and VO₂, whose ions really pair."], "caution": "Some of these results are doubtful; see the notes after them.", "structure": {"origin_choice": 2, "cell": {"a": 6.464, "c": 7.342}, "sites": [["K", "2a", 0.75, 0.25, 0], ["Mo", "2c", 0.25, 0.25, 0.4073], ["P", "2b", 0.75, 0.25, 0.5], ["O", "2c", 0.25, 0.25, 0.6332], ["O", "8i", 0.25, 0.5625, 0.3716], ["Cl", "2c", 0.25, 0.25, 0.0518]], "relaxed_in": "r²SCAN+U (U = 2.7 eV on Mo)", "starting_structure": "a calculated one from the Materials Project"}, "values": {"neel_temperature_K": 4.3, "mean_field_temperature_K": 10, "curie_weiss_temperature_K": -3.9, "model_keeps_the_order": true, "magnon_bandwidth_meV": 7.0, "fastest_magnon_speed_km_per_s": 4.8, "mean_spins_with_what_they_induce_μB": {"Mo": 1.0}, "chief_couplings": [{"pair": "Mo–Mo", "distance_Å": 4.77, "neighbours": 4, "spins": "half opposed", "J_meV": 0.42}, {"pair": "Mo–Mo", "distance_Å": 6.46, "neighbours": 4, "spins": "opposed", "J_meV": -0.67}, {"pair": "Mo–Mo", "distance_Å": 7.34, "neighbours": 2, "spins": "opposed", "J_meV": 0.0}, {"pair": "Mo–Mo", "distance_Å": 7.53, "neighbours": 4, "spins": "half opposed", "J_meV": 0.0}, {"pair": "Mo–Mo", "distance_Å": 9.14, "neighbours": 4, "spins": "parallel", "J_meV": 0.0}]}, "ground_state": {"method": "r²SCAN+U", "program": "dft", "energy_above_hull_meV_per_atom": 0, "magnetic_order": "antiferromagnetic"}, "notes_on_the_results": {"notes": ["They are fitted to E = −Σ J e·e over pairs of unit vectors, so a positive J favours parallel spins. There are 5 couplings, out to 9.1 Å, which take in those of longer bonds. The fit misses the energies by 0.00 meV per spin, where those energies span 3.5 meV per spin.", "All of one atom's couplings add up to: Mo +2.67 meV. In such a sum each counts as positive where it favours this order. In the model, parallel spins lie 1.8 meV per spin above this order, with the structure held.", "In the model this order is stable against every small turn, so no spiral, canting or other order lies lower.", "In one direction its order has next to no stiffness, since its layers or chains are hardly coupled or since couplings cancel, and a lone layer or chain of such spins never quite orders. So the Monte Carlo's figure is only an estimate: the temperature at which the order spreads across the finite sample that was simulated, or across one of its layers. Whether and where the real crystal orders would depend on its anisotropy and on quantum fluctuations, which are left out.", "The magnons are from linear spin-wave theory without anisotropy. The lowest branch's long waves travel at up to 3.5 km/s. Another branch, with little or no gap, reaches 4.8 km/s, by the same theory in our own scripts. The second is taken as the magnons' speed."]}, "run_times": {"this_property": ["r²SCAN+U single point, 8 runs (spin-polarised): from 16 s (18 atoms, 36 k-points) to 41 s (36 atoms, 16 k-points) on 4 vCPUs (AMD EPYC), summing to 4.0 min.", "r²SCAN+U single point, 6 runs (36 atoms, spin-polarised): from 9 s to 24 s (both of those: 18 k-points) on 16 vCPUs (AMD EPYC), summing to 96 s.", "UppASD, classical Heisenberg Monte Carlo temperature scan with the model's ground state and spin waves (4 spins and 36 couplings per cell, supercells of some thousands of spins): 49 s on 16 vCPUs (AMD EPYC).", "Together these used 54 vCPU-minutes."]}}